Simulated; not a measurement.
{"what": "The least recoil energy that knocks H off a surface, as in sputtering and in the ion step of plasma atomic layer etching", "surface": "hydroxylated MgO(111), with 13.1 bridging OH per nm²", "kick": "It's given to the H atom, along the outward normal.", "series": "Other records change the material, its ending, the modifier, its coverage, the kicked atoms or the angle.", "method": "Born–Oppenheimer molecular dynamics in plane-wave PAW DFT, with r²SCAN in VASP, a cutoff of 400 eV and no dipole correction. It has Γ alone, Gaussian smearing of 0.08 eV, whose free energy it follows, and the PAW files H, Mg and O.", "search": "The kicked atoms are given one common velocity, and the rest start still, at 0 K. Velocity Verlet moves them on VASP's forces, with no thermostat and a time step that keeps each move under about 0.1 Å. As bonds stretch, the electrons are solved again from spin-polarised starts, and a lower state is taken. A trial near the threshold then goes back to about where that state became the lower. The energy that it still gains is added to the outward motion of the kicked atoms and their ligands. A trial ends once the leading atom has turned back, or has come clear, with whatever it carries, by 2.5 Å more than the covalent radii's sum and at least 4 Å, or by 0.8 Å less once it's over the whole slab and pulled by under 0.2 eV/Å. One that does neither in 1.6 ps or 700 steps, or that nears the slab's next image, counts as not leaving. One that is clear counts as leaving if it has energy to spare. That is its kinetic energy along the normal, less the binding that remains and the numerical drift of the total energy, of which a hot molecule, or one with atoms that weren't kicked, is charged only its rise's share. The binding comes from the slab and the fragment calculated apart, each neutral and as it stands. Kicks are tried until one that takes it off and one that doesn't lie within 6%. That assumes that a stronger kick never does less, which can fail where the atom runs into others or can take them with it. Where that seemed likely, a weaker kick was tried too.", "limits": "This is one site and one direction, and counts only the first flight. What leaves is taken to be neutral, and the electrons stay in their lowest state that was found. Their total spin is free to change, which a real flight may be too quick for, and would then cost more. There are no vibrations, which would spread the threshold, and no spin–orbit coupling, which would lower it for a heavy open-shell atom. It isn't the ion energy at which sputtering begins, since an ion passes on only part of its energy, and that has to be turned outwards.", "check_against_measurements": "Three thresholds in r²SCAN were checked against electron-beam damage. A threshold's largest part is the energy to free an atom, which was checked by 24 elements' cohesive energies, without zero-point or spin–orbit terms. In r²SCAN those are a mean of 0.36 eV (6%) off, and the differences between elements 0.51 eV (25%), of which 94% have the right sign. The three thresholds meet the marks that were set beforehand, and those differences miss theirs, of 20%. Neither check has a surface of this sort, so it's unchecked.", "slab": "Mg₃₆H₂₄O₄₈, over 91 Å². The slab was cut from the bulk crystal, with 3 layers of Mg, of which the lowest is held. Both its outer planes are of OH. Its lattice is r²SCAN+rVV10's, from our DFT code. Its free atoms were relaxed in r²SCAN in VASP, to a largest force of 0.02 eV/Å.", "threshold_in_r²SCAN": {"eV": 5.5, "between_eV": [5.35, 5.644], "found": "as the middle of those two kicks, to within 2.7%", "the_H_leaves_just_above_it_as": "H", "ratio_to_the_frozen_removal_energy": 1.03}, "the_kicked_atoms": {"about": "In r²SCAN, before the kick. Bonds are judged by distance, up to 1.25 times the covalent radii's sum, but none is counted between a compound's cations, and only one for an H on a non-metal. Bader's charges scatter by about 0.1 e between like atoms.", "kicked_mass_Da": 1.0, "depth_of_the_H_under_the_highest_atom_Å": 0.0, "bonds_to_the_rest_Å": {"H–O": [0.96]}, "Bader_charges_e": {"the_kicked_H": 0.62, "mean_of_the_atoms_that_hold_it": {"O": -1.47}}, "the_slab's_gap_on_these_k_points_eV": 3.22}, "frozen_removal_energy": {"about": "The energy to take the kicked atoms far away with every atom frozen, theirs and the slab's, as single points on the r²SCAN structure. The slab and the free atoms are each neutral, and each the lowest that a few starting spins led to. The other methods start from r²SCAN's electronic states, and only rVV10 has long-range dispersion. Nothing relaxes, so it's more than a desorption energy.", "eV": {"r²SCAN": 5.34, "r²SCAN+rVV10": 5.37, "PBEsol": 5.53, "RPBE": 5.2, "HSE06": 5.38}, "the_methods": "agree that it costs energy", "spread_eV": 0.32, "spread_%_of_r²SCAN's": 6.0, "moments_in_r²SCAN_μB": {"free H": 1, "the slab that is left": 1.0}}, "trials_in_r²SCAN": [{"kick_eV": 5.35, "outcome": "the H turned back", "after_fs": 26, "steps_calculated": 31, "highest_rise_Å": 1.65, "gained_by_changes_of_spin_state_eV": 0.02, "drift_of_the_total_energy_%_of_the_kick": 0.7}, {"kick_eV": 5.644, "outcome": "H leaves", "after_fs": 23, "steps_calculated": 32, "highest_rise_Å": 2.44, "kinetic_energy_along_the_normal_eV": 0.17, "binding_that_remains_eV": 0.04, "spare_eV": 0.09, "gained_by_changes_of_spin_state_eV": 0.03, "drift_of_the_total_energy_%_of_the_kick": 0.6}, {"kick_eV": 7.775, "outcome": "H leaves", "after_fs": 9, "steps_calculated": 29, "highest_rise_Å": 2.31, "kinetic_energy_along_the_normal_eV": 2.42, "binding_that_remains_eV": 0.04, "spare_eV": 2.34, "gained_by_changes_of_spin_state_eV": 0.04, "drift_of_the_total_energy_%_of_the_kick": 0.5}], "the_slowest_flight_that_left": {"about": "In r²SCAN, after the kick of 5.644 eV. The rise, the kinetic energy and the pull are along the normal, for the centre of mass of the kicked atoms with any ligands that hung on them, less any that have broken away. Their moment is that within the PAW spheres, which hold only part of it.", "columns": ["fs", "rise_Å", "kinetic_energy_eV", "the_cell's_potential_energy_eV", "pull_back_eV_per_Å", "moment_μB"], "rows": [[1.81, 0.53, 2.99, 2.68, 5.85, 0.0], [4.72, 1.04, 0.96, 4.63, 1.97, 0.3], [9.66, 1.56, 0.38, 5.17, 0.54, 0.36], [16.9, 2.08, 0.21, 5.37, 0.18, 0.38]], "hardest_pull_eV_per_Å": 6.3, "at_a_rise_of_Å": 0.35, "as_H_comes_clear": {"angle_from_the_normal_deg": 1, "kinetic_energy_of_its_sideways_motion_eV": 0.0, "kinetic_energy_of_the_slab_eV": 0.07, "largest_move_of_an_atom_of_the_slab_Å": 0.17}}, "least_energy_of_a_particle_that_could_give_the_kick": {"about": "By the kinematics of one elastic head-on collision, from the r²SCAN threshold. They hold only for one direct hit from behind the atom, as by an electron that has crossed a thin foil, and aren't thresholds for a plasma's ions.", "an_ion_eV": {"He": 8.55, "Ne": 30.3, "Ar": 57.2, "Kr": 117.0, "Xe": 182.0}, "an_electron_keV": 2.52}, "tests_of_the_method": {"The frozen removal energy in r²SCAN on a shifted 2×2 mesh": {"eV": 5.34, "difference_eV": 0.0, "difference_%": 0.0}}, "structure": {"about": "In Å, with atoms counted from 0.", "cell": [[10.276, 0.0, 0.0], [-5.138, 8.899, 0.0], [0.0, 0.0, 22.9]], "symbols": ["H", "H", "H", "H", "H", "H", "H", "H", "H", "H", "H", "H", "O", "O", "O", "O", "O", "O", "O", "O", "O", "O", "O", "O", "Mg", "Mg", "Mg", "Mg", "Mg", "Mg", "Mg", "Mg", "Mg", "Mg", "Mg", "Mg", "O", "O", "O", "O", "O", "O", "O", "O", "O", "O", "O", "O", "Mg", "Mg", "Mg", "Mg", "Mg", "Mg", "Mg", "Mg", "Mg", "Mg", "Mg", "Mg", "O", "O", "O", "O", "O", "O", "O", "O", "O", "O", "O", "O", "Mg", "Mg", "Mg", "Mg", "Mg", "Mg", "Mg", "Mg", "Mg", "Mg", "Mg", "Mg", "O", "O", "O", "O", "O", "O", "O", "O", "O", "O", "O", "O", "H", "H", "H", "H", "H", "H", "H", "H", "H", "H", "H", "H"], "positions": [[-1.714, 5.932, 2.0], [-1.714, 8.898, 2.0], [0.854, 1.482, 2.0], [0.854, 4.449, 2.0], [0.854, 7.415, 2.0], [3.423, 2.966, 2.0], [3.423, 5.932, 2.0], [3.424, 8.898, 2.0], [5.992, 1.482, 2.0], [5.992, 4.449, 2.0], [5.992, 7.415, 2.0], [8.561, 2.966, 2.0], [-1.714, 5.929, 2.954], [-1.714, 8.896, 2.954], [0.855, 1.48, 2.954], [0.855, 4.446, 2.954], [0.855, 7.412, 2.954], [3.424, 2.963, 2.954], [3.424, 5.929, 2.954], [3.424, 8.896, 2.954], [5.993, 1.48, 2.954], [5.993, 4.446, 2.954], [5.993, 7.412, 2.954], [8.562, 2.963, 2.954], [7.705, 4.446, 4.016], [-2.57, 7.413, 4.016], [5.136, 8.896, 4.016], [-0.002, 2.963, 4.016], [-0.002, 5.93, 4.016], [2.567, 1.48, 4.016], [2.567, 4.446, 4.016], [2.567, 7.413, 4.016], [-0.002, 8.896, 4.016], [5.136, 2.963, 4.016], [5.136, 5.93, 4.016], [7.705, 1.48, 4.016], [-0.858, 4.446, 5.235], [-0.858, 7.413, 5.234], [-3.427, 8.896, 5.235], [1.711, 2.963, 5.235], [1.711, 5.93, 5.235], [4.28, 1.48, 5.235], [4.28, 4.446, 5.235], [4.28, 7.413, 5.235], [1.711, 8.896, 5.235], [6.849, 2.963, 5.235], [6.849, 5.93, 5.235], [9.418, 1.48, 5.235], [-1.714, 5.93, 6.447], [-1.714, 8.896, 6.447], [0.854, 1.48, 6.448], [0.855, 4.446, 6.448], [0.855, 7.412, 6.448], [3.424, 2.963, 6.448], [3.424, 5.929, 6.448], [3.423, 8.895, 6.448], [5.993, 1.48, 6.447], [5.993, 4.446, 6.447], [5.993, 7.413, 6.448], [8.562, 2.963, 6.447], [7.705, 4.446, 7.66], [-2.57, 7.413, 7.66], [5.136, 8.896, 7.661], [-0.002, 2.963, 7.661], [-0.002, 5.93, 7.66], [2.567, 1.48, 7.66], [2.567, 4.446, 7.661], [2.567, 7.412, 7.661], [-0.001, 8.896, 7.659], [5.136, 2.963, 7.66], [5.137, 5.93, 7.66], [7.705, 1.48, 7.66], [-0.858, 4.446, 8.878], [-0.858, 7.413, 8.877], [-3.426, 8.896, 8.878], [1.711, 2.963, 8.879], [1.711, 5.93, 8.879], [4.28, 1.48, 8.876], [4.281, 4.446, 8.878], [4.28, 7.413, 8.879], [1.711, 8.896, 8.877], [6.849, 2.963, 8.877], [6.849, 5.93, 8.878], [9.417, 1.48, 8.878], [-1.714, 5.93, 9.939], [-1.714, 8.896, 9.939], [0.855, 1.48, 9.94], [0.854, 4.447, 9.939], [0.855, 7.414, 9.939], [3.425, 2.962, 9.939], [3.425, 5.929, 9.94], [3.422, 8.896, 9.939], [5.993, 1.48, 9.939], [5.993, 4.446, 9.939], [5.994, 7.412, 9.939], [8.561, 2.963, 9.939], [-1.719, 5.933, 10.896], [3.427, 0.001, 10.896], [0.85, 1.477, 10.897], [0.852, 4.449, 10.897], [0.852, 7.419, 10.896], [3.428, 2.957, 10.897], [3.428, 5.926, 10.897], [3.412, 8.896, 10.897], [5.988, 1.48, 10.897], [5.991, 4.442, 10.897], [-4.28, 7.413, 10.897], [8.555, 2.962, 10.896]], "held_atoms": [0, 1, 2, 3, 4, 5, 6, 7, 8, 9, 10, 11, 12, 13, 14, 15, 16, 17, 18, 19, 20, 21, 22, 23, 24, 25, 26, 27, 28, 29, 30, 31, 32, 33, 34, 35], "kicked_atoms": [98], "direction_of_the_kick": [0, 0, 1], "moves_of_over_0.2_Å_by_the_end_of_the_trial_at_5.644_eV": {"H 98": [0.01, 0.01, 2.44]}}, "run_times": ["r²SCAN relaxation in VASP (108 atoms): 171 s on 32 vCPUs (AMD EPYC).", "single point in VASP (r²SCAN), 6 runs (107 to 108 atoms): 71 to 264 s each on 32 vCPUs (AMD EPYC, Intel Xeon).", "single points of a free atom or molecule in VASP, in several spin states (r²SCAN) (1 atoms): 19 s on 16 vCPUs (Intel Xeon).", "a leg of a r²SCAN trajectory in VASP, 3 runs (108 atoms): 1,115 to 1,578 s each on 32 vCPUs (AMD EPYC, Intel Xeon).", "single points in VASP (r²SCAN, r²SCAN+rVV10, PBEsol, RPBE), 2 runs (107 to 108 atoms): 121 to 456 s each on 32 vCPUs (AMD EPYC, Intel Xeon).", "single points of a free atom or molecule in VASP, in several spin states (r²SCAN, r²SCAN+rVV10, PBEsol, RPBE) (1 atoms): 44 s on 16 vCPUs (Intel Xeon).", "r²SCAN single point in VASP, with Bader's charges by critic2 (108 atoms): 79 s on 32 vCPUs (Intel Xeon).", "single points in VASP (r²SCAN, HSE06), 2 runs (107 to 108 atoms): 225 to 630 s each on 32 vCPUs (Intel Xeon).", "single points of a free atom or molecule in VASP, in several spin states (r²SCAN, HSE06) (1 atoms): 64 s on 16 vCPUs (AMD EPYC)."]}